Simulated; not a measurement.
{"formula": "K3As2Br6Cl3", "space_group": "P-3m1", "property": "electric field gradients and quadrupole couplings", "method": {"name": "r²SCAN+rVV10", "program": "dft", "known_error": "In our tests on 74 crystals, 83 quadrupole couplings of various elements lay typically 10% from the measured ones, and within 25% four times in five, though small ones can be far off."}, "notes": ["The gradients are for atoms at rest. Vzz is the tensor's principal value of largest size. A coupling is the size of eQVzz/h, for the isotope's tabulated quadrupole moment Q (Stone, IAEA, INDC(NDS)-0833, 2021). A site's number counts its element's sites in the structure's order.", "The remaining notes are on the crystal's structure and ground state.", "The gap of a halide in r²SCAN+rVV10 is typically 25 to 35% too narrow, by our tests."], "caution": "The crystal's structure or ground state is in some doubt; see the notes after the results.", "structure": {"cell": {"a": 7.309, "c": 9.047}, "sites": [["K", "1a", 0, 0, 0], ["K", "2d", "1/3", "2/3", 0.2911], ["As", "2d", "1/3", "2/3", 0.8165], ["Br", "6i", 0.1678, 0.8322, 0.6702], ["Cl", "3e", 0.5, 0, 0]], "relaxed_in": "r²SCAN+rVV10", "starting_structure": "a calculated one, made by putting other elements into a structure from the Materials Project or the Crystallography Open Database and relaxing it with the learned potential PET-OMat"}, "values": {"sites": {"K1": {"Vzz_1e21_V_per_m2": -0.124, "asymmetry": 0.0, "isotope": "39K", "quadrupole_coupling_size_MHz": 0.181, "highest_NQR_line_MHz": 0.091}, "K2": {"Vzz_1e21_V_per_m2": -0.03, "asymmetry": 0.0, "isotope": "39K", "quadrupole_coupling_size_MHz": 0.044, "highest_NQR_line_MHz": 0.022}, "As": {"Vzz_1e21_V_per_m2": -3.22, "asymmetry": 0.0, "isotope": "75As", "quadrupole_coupling_size_MHz": 24.2, "highest_NQR_line_MHz": 12.1}, "Br": {"Vzz_1e21_V_per_m2": 40.2, "asymmetry": 0.03, "isotope": "79Br", "quadrupole_coupling_size_MHz": 300, "highest_NQR_line_MHz": 150}, "Cl": {"Vzz_1e21_V_per_m2": 13.2, "asymmetry": 0.04, "Vzz_axis": "towards a neighbouring As", "isotope": "35Cl", "quadrupole_coupling_size_MHz": 26.0, "highest_NQR_line_MHz": 13.0}}}, "ground_state": {"method": "r²SCAN+rVV10", "program": "dft", "energy_above_hull_meV_per_atom": 6, "magnetic_order": "none"}, "notes_on_the_results": {"notes": ["Among the atoms of Cl, Vzz lies along 3 different directions.", "By Löwdin's projections, Cl's p orbital along the axis of Vzz holds 1.65 electrons, and the two across it 1.95 each on average. These counts move charge from anions to cations, so they compare only between sites with like neighbours, and to about 0.03 electron. In our tests such counts followed large changes of a gradient, but not always those of about 10%.", "The remaining notes are on the crystal's structure and ground state.", "The crystal's strongest bonds, judged by their lengths, formed layers before its relaxation, and now form a three-dimensional network."]}, "run_times": {"this_property": ["r²SCAN+rVV10 single point with electric field gradients (14 atoms, 100 k-points): 21 s on 4 vCPUs (Intel Xeon).", "r²SCAN+rVV10 single point (14 atoms, 100 k-points): 28 s on 4 vCPUs (Intel Xeon).", "Together these used 3.3 vCPU-minutes."]}}